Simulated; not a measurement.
{"formula": "Cu2Ga", "space_group": "P-62m", "property": "electric field gradients and quadrupole couplings", "method": {"name": "r²SCAN", "program": "dft", "known_error": "In our tests on 74 crystals, 83 quadrupole couplings of various elements lay typically 10% from the measured ones, and within 25% four times in five, though small ones can be far off."}, "notes": ["The gradients are for atoms at rest. Vzz is the tensor's principal value of largest size. A coupling is the size of eQVzz/h, for the isotope's tabulated quadrupole moment Q (Stone, IAEA, INDC(NDS)-0833, 2021). A site's number counts its element's sites in the structure's order."], "caution": "Some of these results are doubtful; see the notes after them.", "values": {"sites": {"Cu1": {"Vzz_1e21_V_per_m2": 1.11, "asymmetry": 0.96, "Vzz_axis": "at right angles to c", "isotope": "63Cu", "quadrupole_coupling_size_MHz": 5.9, "highest_NQR_line_MHz": 3.37}, "Cu2": {"Vzz_1e21_V_per_m2": -0.81, "asymmetry": 0.12, "Vzz_axis": "along c (towards a neighbouring Cu)", "isotope": "63Cu", "quadrupole_coupling_size_MHz": 4.31, "highest_NQR_line_MHz": 2.16}, "Ga1": {"Vzz_1e21_V_per_m2": 5.26, "asymmetry": 0.0, "isotope": "69Ga", "quadrupole_coupling_size_MHz": 21.7, "highest_NQR_line_MHz": 10.9}, "Ga2": {"Vzz_1e21_V_per_m2": 6.43, "asymmetry": 0.0, "isotope": "69Ga", "quadrupole_coupling_size_MHz": 26.6, "highest_NQR_line_MHz": 13.3}}}, "structure": {"cell": {"a": 7.045, "c": 2.63}, "sites": [["Cu", "3f", 0.3621, 0, 0], ["Cu", "3g", 0.6947, 0, 0.5], ["Ga", "1a", 0, 0, 0], ["Ga", "2d", "1/3", "2/3", 0.5]], "relaxed_in": "r²SCAN", "starting_structure": "a calculated one from the Alexandria database"}, "ground_state": {"method": "r²SCAN", "program": "dft", "energy_above_hull_meV_per_atom": 34, "magnetic_order": "none"}, "notes_on_the_results": {"notes": ["At Cu2, a coarser mesh of k-points changes the gradient by 9%.", "By Löwdin's projections, Cu1's d orbitals hold 9.74 electrons, and dxy + dx²−y² − (dxz + dyz)/2 − dz² is +0.02, with z along the axis of Vzz; Cu2's d orbitals hold 9.74 electrons, and dxy + dx²−y² − (dxz + dyz)/2 − dz² is −0.03, with z along the axis of Vzz. These counts move charge from anions to cations, so they compare only between sites with like neighbours, and to about 0.03 electron. A positive imbalance makes Vzz more positive, but uneven p orbitals, which aren't counted, often outweigh it.", "At Ga1 and Ga2, a coarser mesh of k-points may change the gradient by up to a quarter, or by 0.04 × 10²¹ V/m² where it is small.", "Where the asymmetry is near 1, Vzz's sign and axis say little."]}, "run_times": {"this_property": ["r²SCAN single point with electric field gradients (9 atoms, 4,464 k-points): 29 s on 16 vCPUs (AMD EPYC).", "r²SCAN single point with electric field gradients (9 atoms, 1,944 k-points): 63 s on 4 vCPUs (AMD EPYC).", "r²SCAN single point (9 atoms, 931 k-points): 39 s on 4 vCPUs (AMD EPYC).", "Together these used 15 vCPU-minutes."]}}